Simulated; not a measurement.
{"formula": "La2O(CN2)2", "space_group": "C2/c", "property": "band gap under pressure", "method": {"name": "r²SCAN, from cells of slightly less and more volume with the shape and atoms relaxed, at 0 K", "program": "dft", "known_error": "In our tests of r²SCAN on nine mostly stiff crystals without moments, the gap's dE/d ln V was on average 1.0 eV from the measured one and its dE/dP 7 meV per GPa, though a soft crystal's error per GPa can be many times that."}, "notes": ["The remaining notes are on the crystal's structure and ground state.", "The gap in r²SCAN is typically 20 to 30% too narrow, by our tests."], "caution": "Some of these results are doubtful; see the notes after them.", "values": {"gap_slope_with_pressure_meV_per_GPa": 3.5, "gap_slope_with_log_volume_eV": -0.34, "least_direct_gap_slope_with_log_volume_eV": -0.59, "hydrostatic_bulk_modulus_GPa": 98.4}, "structure": {"cell": {"a": 13.54, "b": 6.262, "c": 6.108, "beta": 104.76}, "sites": [["La", "8f", 0.1006, 0.2146, 0.0754], ["C", "8f", 0.1526, 0.2736, 0.6116], ["O", "4e", 0, 0.9741, 0.25], ["N", "8f", 0.0922, 0.3823, 0.4705], ["N", "8f", 0.2084, 0.1582, 0.7523]], "relaxed_in": "r²SCAN", "starting_structure": "a measured one from the Crystallography Open Database"}, "ground_state": {"method": "r²SCAN", "program": "dft", "energy_above_hull_meV_per_atom": 0, "band_gap_eV": 3.7, "magnetic_order": "none"}, "notes_on_the_results": {"notes": ["With 2% less and more volume (steps of 0.02 in ln V), and the shape and atoms relaxed, the pressure changes by +2.05 and −1.88 GPa, which is a bulk modulus of 98.4 GPa. Each 1% of volume changes a by 0.33%, b by 0.30% and c by 0.40%, and the angles too.", "The r²SCAN gap changes by +3 meV when squeezed and by −11 meV when stretched, so dE/d ln V is −0.34 eV and dE/dP is 3.5 meV per GPa. The two sides differ, so that slope is rough.", "The least direct gap changes by +9 meV when squeezed and by −14 meV when stretched, so its dE/d ln V is −0.59 eV and its dE/dP is 6.0 meV per GPa.", "A slope of under 1 eV in the volume is within the method's error, so even its sign is unsure."]}, "run_times": {"this_property": ["r²SCAN relaxation in a fixed cell, 9 runs (18 atoms, 144 k-points): from 11 s (3 steps) to 25 s (5 steps) on 16 vCPUs (AMD EPYC), summing to 2.3 min.", "r²SCAN single point with band energies, 3 runs (18 atoms, 48 k-points, bands at 62 k-points): 7 to 8 s each on 16 vCPUs (AMD EPYC), summing to 22 s.", "Together these used 43 vCPU-minutes."]}}